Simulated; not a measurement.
{"formula": "Sr3RhSb3", "space_group": "C2/m", "property": "relaxed structure and formation energy", "method": {"name": "r²SCAN+rVV10", "program": "dft"}, "notes": ["A learned potential took the relaxation's first steps, and DFT finished it. No distortion of lower symmetry was looked for, except any that an order of spins or orbitals brings, so the crystal may be unstable against one.", "The values with spin–orbit coupling rest on a further run, with no atom moved. All the others leave it out.", "The hull is built from a list of measured and predicted phases of these elements, in the same method. Most of those were relaxed by a learned potential and then loosely by DFT, which in a few left the potential's cell as it was.", "In our tests the cohesive energies of 22 transition metals missed by 0.4 eV per atom on average, and a compound carries its elements' errors in proportion.", "The states at the Fermi level are averaged over about 0.1 eV.", "A label such as Sr1 counts that element's sites, in the structure's order.", "The formation energy is relative to fcc Sr (ferromagnetic in r²SCAN+rVV10, unlike the real metal; the moments lower that metal by about 8 meV per Sr atom), fcc Rh and rhombohedral Sb.", "Our list of phases has no other structure of this formula, so none was compared."], "structure": {"cell": {"a": 12.035, "b": 4.537, "c": 16.285, "beta": 107.84}, "sites": [["Sr", "4i", 0.0249, 0, 0.2378], ["Sr", "4i", 0.1809, 0, 0.0837], ["Sr", "4i", 0.387, 0, 0.3933], ["Rh", "4i", 0.3192, 0, 0.6003], ["Sb", "4i", 0.1312, 0, 0.4572], ["Sb", "4i", 0.2513, 0, 0.7429], ["Sb", "4i", 0.4461, 0, 0.0669]], "relaxed_in": "r²SCAN+rVV10", "before_relaxation": {"source": "a calculated one from the Alexandria database", "space_group": "C2/m", "cell": {"a": 12.107, "b": 4.589, "c": 16.467, "beta": 108.22}, "sites": [["Sr", "4i", 0.0238, 0, 0.2389], ["Sr", "4i", 0.1808, 0, 0.083], ["Sr", "4i", 0.3845, 0, 0.3924], ["Rh", "4i", 0.3231, 0, 0.6024], ["Sb", "4i", 0.1325, 0, 0.4585], ["Sb", "4i", 0.254, 0, 0.7441], ["Sb", "4i", 0.4476, 0, 0.0678]]}}, "values": {"formation_energy_eV_per_atom": -0.979, "energy_above_hull_meV_per_atom": 107, "cohesive_energy_eV_per_atom": 3.84, "band_gap_eV": 0.0, "states_at_fermi_level_per_eV_per_atom": 0.44, "unenhanced_sommerfeld_coefficient_mJ_per_K2_per_mol_of_atoms": 1.04, "density_g_per_cm3": 5.74, "volume_Å3_per_atom": 30.23, "magnetic_order": "none", "formation_energy_with_spin_orbit_eV_per_atom": -0.979, "band_gap_with_spin_orbit_eV": 0.0, "states_at_fermi_level_with_spin_orbit_per_eV_per_atom": 0.45, "dimensions_of_bonding": 3, "is_polar": false, "nearest_neighbours_Å": {"Rh–Sb": 2.59, "Sb–Sb": 2.86, "Sr–Sb": 3.25}, "neighbours": {"Sr1": "6 Sb at 3.40 to 3.49 Å, 2 Rh at 3.55 Å and 3 Sr (1 at 3.57 and 2 at 4.11 Å)", "Sr2": "7 Sb at 3.29 to 3.57 Å and 1 Sr at 3.57 Å", "Sr3": "7 Sb at 3.25 to 3.60 Å, 4 Rh (2 at 3.39, 1 at 3.51 and 1 at 3.70 Å) and 3 Sr (1 at 3.70 and 2 at 4.11 Å)", "Rh": "4 Sb (2 at 2.59, 1 at 2.69 and 1 at 2.71 Å) and 5 Sr (2 at 3.39, 1 at 3.51 and 2 at 3.55 Å)", "Sb1": "3 Rh (2 at 2.59 and 1 at 2.71 Å), 6 Sr at 3.38 to 3.60 Å and 2 Sb at 3.58 Å", "Sb2": "1 Rh at 2.69 Å and 7 Sr at 3.25 to 3.52 Å", "Sb3": "1 Sb at 2.86 Å and 7 Sr at 3.29 to 3.57 Å"}, "shortest_distances_of_other_pairs_Å": {"Rh–Rh": 3.91}, "lowest_mixture_of_other_formulas": [{"formula": "Sr5Sb4", "space_group": "Cmce", "share_of_atoms": 0.643, "formation_energy_eV_per_atom": -1.254, "structure_is_by_analogy": true}, {"formula": "SrRh2Sb2", "space_group": "P4/nmm", "share_of_atoms": 0.357, "formation_energy_eV_per_atom": -0.783, "structure_is_from": "OQMD"}], "energy_above_that_mixture_meV_per_atom": 107}, "notes_on_the_results": {"notes": ["No lower state came from starting with parallel or opposed spins."], "on_the_method": {"known_error": "On compounds with a large volume per atom in our tests, it missed measured formation enthalpies by 0.06 eV per atom and volumes by 1.7% on average. Its competing phases and elements may have used any of our builds. Put on one zero, their energies agreed within 0.13 meV per atom in nine of ten, but about one magnetic run in fifty ended in another state."}}, "run_times": {"relaxation_and_ground_state": ["The learned potential PET-MAD, first guess at the structure, which DFT may not use (14 atoms): 13 s on 4 vCPUs (AMD EPYC).", "r²SCAN+rVV10 single point (14 atoms, 25 k-points, spin-polarised): 42 s on 4 vCPUs (Intel Xeon).", "r²SCAN+rVV10 single point, 10 runs: from 8 s (14 atoms, 225 k-points) to 52 s (28 atoms, 48 k-points, spin-polarised, light settings) on 16 vCPUs, summing to 4.5 min.", "r²SCAN+rVV10 relaxation (14 atoms, 120 k-points, 7 steps): 34 s on 16 vCPUs (Intel Xeon).", "r²SCAN+rVV10 single point with band energies (14 atoms, 120 k-points, bands at 168 k-points): 40 s on 16 vCPUs (Intel Xeon).", "r²SCAN+rVV10 single point with density of states (14 atoms, 54 k-points, 432-point k-mesh for the density of states): 11 s on 16 vCPUs (AMD EPYC).", "r²SCAN+rVV10+SOC single point with density of states (14 atoms, 54 k-points, 432-point k-mesh for the density of states): 2.3 min on 16 vCPUs (Intel Xeon).", "Together these used 2.3 vCPU-hours."]}}